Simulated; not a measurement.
{"formula": "CaBiRhO6", "space_group": "P-31c", "property": "phonon spectrum", "method": {"name": "harmonic phonons by finite displacements in r²SCAN", "program": "Our DFT code for the forces and phonopy 4.13 for the interpolation, with our own scripts for the force constants and sums", "known_error": "In our tests of r²SCAN, 11 of 136 crystals with a measured structure had an imaginary mode, and in 7 crystals whose lowest mode was at 20i to 73i cm⁻¹, VASP's lay within 9 cm⁻¹ of it."}, "notes": ["The force constants are from frozen waves at 4 distinct wavevectors, on a superlattice that is at least 10 Å across. The softest waves were calculated again with more k-points.", "The electrons are smeared by 0.15 eV, which weakens any anomaly that comes from the Fermi surface.", "The zone's boundary is listed only where a wave doubles the cell.", "The k-points can move a metal's low modes far: in our tests a denser mesh raised one by half in one metal, and made a large imaginary one real in another.", "The spectrum is that of this magnetic state, and weak moments that the real metal lacks could hide an instability.", "The dispersion's lines are in the reciprocal axes of the conventional cell, and run from Γ up to the wave that doubles the primitive cell. A point with * is interpolated, which is least sure for the lowest branches, and can make a real mode imaginary.", "A negative frequency is an imaginary one.", "The vibrations are calculated without spin–orbit coupling, which can shift them with such heavy atoms.", "The remaining notes are on the crystal's structure and ground state.", "Without a U, r²SCAN can turn an insulating oxide or halide with moments into a metal.", "The magnetic orders were compared without spin–orbit coupling, which is strong on Rh, and can change which is lowest.", "r²SCAN can give a metal moments that are too large, or that the real one lacks, and can choose the wrong order."], "caution": "Some of these results are doubtful; see the notes after them.", "values": {"has_imaginary_modes": true, "most_imaginary_frequency_cm-1": -13, "most_imaginary_at": "M", "highest_frequency_cm-1": 651, "optical_frequencies_at_gamma_cm-1": [65, 65, 76, 101, 106, 151, 151, 171, 171, 171, 193, 193, 198, 198, 207, 217, 217, 229, 229, 267, 267, 270, 271, 275, 275, 289, 312, 384, 384, 404, 404, 441, 450, 450, 451, 464, 464, 503, 506, 510, 510, 513, 513, 569, 585, 585, 588, 588, 595, 639, 651], "frequencies_at_zone_boundary_cm-1": {"M": [-13, 33, 52, 75, 86, 86, 117, 128, 131, 141, 157, 160, 165, 167, 189, 189, 197, 207, 210, 224, 230, 238, 246, 250, 265, 271, 272, 284, 338, 343, 398, 398, 406, 412, 439, 449, 462, 463, 481, 483, 506, 511, 514, 523, 525, 550, 559, 574, 580, 583, 589, 598, 618, 618], "L": [25, 25, 65, 65, 84, 84, 122, 122, 136, 136, 158, 158, 175, 175, 181, 181, 195, 195, 220, 220, 236, 236, 255, 255, 261, 261, 280, 280, 340, 340, 399, 399, 408, 408, 446, 446, 462, 462, 482, 482, 506, 506, 518, 518, 540, 540, 563, 563, 583, 583, 595, 595, 619, 619], "A": [43, 43, 43, 43, 58, 58, 102, 102, 169, 169, 169, 169, 189, 189, 189, 189, 191, 191, 223, 223, 223, 223, 266, 266, 271, 271, 271, 271, 305, 305, 394, 394, 394, 394, 446, 446, 457, 457, 457, 457, 504, 504, 512, 512, 512, 512, 584, 584, 587, 587, 587, 587, 644, 644]}, "dispersion_cm-1": {"(ζ, 0, 0)": {"ζ = 0": [0, 0, 0, 65, 65, 76, 101, 106, 151, 151, 171, 171, 171, 193, 193, 198, 198, 207, 217, 217, 229, 229, 267, 267, 270, 271, 275, 275, 289, 312, 384, 384, 404, 404, 441, 450, 450, 451, 464, 464, 503, 506, 510, 510, 513, 513, 569, 585, 585, 588, 588, 595, 639, 651], "ζ = 1/4*": [33, 44, 58, 60, 89, 92, 101, 101, 149, 155, 163, 167, 168, 171, 187, 187, 196, 201, 217, 221, 226, 245, 251, 262, 264, 267, 275, 287, 320, 326, 393, 397, 405, 409, 436, 447, 456, 458, 464, 468, 502, 506, 513, 517, 523, 531, 561, 583, 583, 586, 589, 594, 633, 635], "ζ = 1/2": [-13, 33, 52, 75, 86, 86, 117, 128, 131, 141, 157, 160, 165, 167, 189, 189, 197, 207, 210, 224, 230, 238, 246, 250, 265, 271, 272, 284, 338, 343, 398, 398, 406, 412, 439, 449, 462, 463, 481, 483, 506, 511, 514, 523, 525, 550, 559, 574, 580, 583, 589, 598, 618, 618]}, "(ζ, ζ, 0)": {"ζ = 0": [0, 0, 0, 65, 65, 76, 101, 106, 151, 151, 171, 171, 171, 193, 193, 198, 198, 207, 217, 217, 229, 229, 267, 267, 270, 271, 275, 275, 289, 312, 384, 384, 404, 404, 441, 450, 450, 451, 464, 464, 503, 506, 510, 510, 513, 513, 569, 585, 585, 588, 588, 595, 639, 651], "ζ = 1/3*": [35, 46, 46, 52, 95, 95, 118, 118, 147, 147, 163, 163, 165, 170, 174, 181, 181, 199, 233, 233, 241, 241, 242, 251, 261, 261, 276, 276, 338, 342, 396, 396, 407, 412, 449, 449, 460, 460, 495, 495, 505, 505, 515, 515, 531, 557, 562, 562, 580, 580, 596, 596, 614, 615], "ζ = 1/2": [-13, 33, 52, 75, 86, 86, 117, 128, 131, 141, 157, 160, 165, 167, 189, 189, 197, 207, 210, 224, 230, 238, 246, 250, 265, 271, 272, 284, 338, 343, 398, 398, 406, 412, 439, 449, 462, 463, 481, 483, 506, 511, 514, 523, 525, 550, 559, 574, 580, 583, 589, 598, 618, 618]}, "(0, 0, ζ)": {"ζ = 0": [0, 0, 0, 65, 65, 76, 101, 106, 151, 151, 171, 171, 171, 193, 193, 198, 198, 207, 217, 217, 229, 229, 267, 267, 270, 271, 275, 275, 289, 312, 384, 384, 404, 404, 441, 450, 450, 451, 464, 464, 503, 506, 510, 510, 513, 513, 569, 585, 585, 588, 588, 595, 639, 651], "ζ = 1/4*": [23, 23, 32, 59, 59, 73, 101, 104, 157, 157, 173, 173, 177, 190, 190, 195, 195, 203, 219, 219, 227, 227, 267, 268, 268, 269, 274, 274, 295, 310, 387, 387, 401, 401, 442, 449, 452, 452, 462, 462, 503, 506, 511, 511, 512, 512, 573, 585, 585, 588, 588, 592, 640, 649], "ζ = 1/2": [43, 43, 43, 43, 58, 58, 102, 102, 169, 169, 169, 169, 189, 189, 189, 189, 191, 191, 223, 223, 223, 223, 266, 266, 271, 271, 271, 271, 305, 305, 394, 394, 394, 394, 446, 446, 457, 457, 457, 457, 504, 504, 512, 512, 512, 512, 584, 584, 587, 587, 587, 587, 644, 644]}}, "density_of_states": {"bin_width_cm-1": 40, "percent_of_modes": [3, 5, 6, 6, 13, 7, 10, 2, 3, 3, 5, 9, 8, 5, 10, 3, 0], "percent_imaginary": "<0.1"}, "mean_frequency_cm-1": null, "zero_point_energy_meV_per_atom": null, "vibrational_entropy_J_per_K_mol_atoms": null, "isochoric_heat_capacity_J_per_K_mol_atoms": null}, "structure": {"cell": {"a": 5.371, "c": 9.822}, "sites": [["Ca", "2b", 0, 0, 0], ["Bi", "2c", "1/3", "2/3", 0.25], ["Rh", "2d", "2/3", "1/3", 0.25], ["O", "12i", 0.0262, 0.3743, 0.6391]], "relaxed_in": "r²SCAN", "starting_structure": "a calculated one from the Alexandria database"}, "ground_state": {"method": "r²SCAN", "program": "our DFT code", "energy_above_hull_meV_per_atom": 73, "magnetic_order": "antiferromagnetic", "kind_of_order_is_decided_in_this_method": false}, "notes_on_the_results": {"notes": ["There are imaginary modes at 1 of the 4 wavevectors that were calculated. The lowest calculated mode is 13i cm⁻¹ at M. It has 83% of its kinetic energy on Bi. Bi moves furthest. So in r²SCAN the crystal would distort at 0 K, but that functional can invent such a mode in a magnetic metal. In our test it gave a stable ferromagnet (hcp Co) a mode of about 250i cm⁻¹ in two codes, where PBEsol has a real one at 266 cm⁻¹.", "The sums over the modes don't count as values, since they need every mode to be real. With every imaginary mode taken as a real one of the same size, the sums over the zone give a mean frequency of 328 cm⁻¹, a zero-point energy of 60.9 meV per atom, and at 298 K an entropy of 21.9 and a heat capacity of 19.7 J/(K·mol of atoms). The lowest gap in the spectrum runs from 344 to 384 cm⁻¹.", "It's calculated as a metal, without LO–TO splitting, so if the real crystal has a gap, the top of each band of modes may be too low.", "The forces are those of its calculated antiferromagnetic order at 0 K.", "The remaining notes are on the crystal's structure and ground state.", "The magnetic order is undecided, since the lowest states are too close to rank with confidence.", "The Rh ions lie on a symmetry axis and, by a rough count from the net moment, may have their d level partly filled. Uniform strains that split it led to no clearly lower state, but no run started from a Jahn–Teller distortion that alternates from ion to ion. So r²SCAN could have missed a gap that needs such a distortion, or an order of the orbitals or charges."]}, "run_times": {"this_property": ["Our DFT code, r²SCAN single point, 79 runs (spin-polarised): from 19 s (18 atoms, 192 k-points) to 5.9 min (36 atoms, 216 k-points) on 16 vCPUs, summing to 2.8 h.", "phonopy, phonon spectrum and thermal properties from given force constants (18 atoms): 2 s on 4 vCPUs (Intel Xeon).", "phonopy, phonon density of states from given force constants (18 atoms): 2 s on 4 vCPUs (Intel Xeon).", "phonopy, phonon dispersion from given force constants (18 atoms): 1 s on 4 vCPUs (Intel Xeon).", "Together these used 46 vCPU-hours."]}}